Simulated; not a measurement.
{"formula": "CsBiO2", "space_group": "C2/c", "property": "orbital make-up of the electronic states", "method": {"name": "r²SCAN, with Löwdin's projections of the states", "program": "our DFT code", "known_error": "In our tests on 61 crystals, our DFT code and VASP agreed within 0.05 eV on a centre and 1 point on a share nine times in ten, but another choice of orbitals often changes a share by 10 to 60% of itself, and typically moves a centre by 0.1 eV, or by 0.3 for an early metal's d and 0.7 for a metal's p."}, "notes": ["Our DFT code projects the states on free atoms' orbitals, made orthogonal by Löwdin's method, and our own script averages over energy, so counts and shares are approximate.", "A shell's centre is the mean energy of the middle 80% of its filled states, over all its element's atoms, and its marks are the means around their 10% and 90% points. Its count includes its share of the bonds, so a formally empty shell has one too.", "What a shell has below the lowest energy that is counted, as in the 2s bands of N, O and F, is left out, so its count can be short.", "Energies are from the valence-band top, and states are counted down to −12 eV, or −17 for Cs 5p and Bi 6s. A shell may have gaps between its marks, so its centre is a mean and needn't be a level. Weight in a distant band can pull a mark far out, and the centre too.", "The shares of the highest filled and the lowest empty state are means over any states that are degenerate with them. Those within 0.3 eV can differ, since a flatter band nearby can outweigh that state.", "The rest of the states lies in shells that aren't named, such as most elements' outer s, or in no orbital, as between the atoms. Most metals' empty p shells aren't projected on, so their neighbours' counts and shares take in part of that weight.", "The empty d shell of Cs isn't projected on, so the other atoms' shares take in part of that weight.", "These states are calculated without spin–orbit coupling, which would split Bi 6p and Cs 5p."], "values": {"filled_shells": {"Cs 5p": {"electrons_per_atom": 5.9, "centre_eV": -7.49, "lower_mark_eV": -7.9, "upper_mark_eV": -6.9}, "Bi 6s": {"electrons_per_atom": 1.5, "centre_eV": -8.5, "lower_mark_eV": -9.8, "upper_mark_eV": -2.6}, "Bi 6p": {"electrons_per_atom": 1.6, "centre_eV": -2.84, "lower_mark_eV": -4.7, "upper_mark_eV": -0.8}, "O 2p": {"electrons_per_atom": 5.1, "centre_eV": -1.81, "lower_mark_eV": -4.5, "upper_mark_eV": -0.7}}, "shares_within_0.3_eV_of_the_valence_band_top_percent": {"O 2p": 73, "Bi 6p": 13, "Bi 6s": 10, "the rest": 5}, "shares_within_0.3_eV_of_the_conduction_band_bottom_percent": {"Bi 6p": 58, "O 2p": 12, "Bi 6s": 2, "the rest": 28}, "shares_of_the_highest_filled_state_percent": {"O 2p": 71, "Bi 6p": 15, "Bi 6s": 10, "the rest": 4}, "shares_of_the_lowest_empty_state_percent": {"Bi 6p": 65, "O 2p": 8, "Bi 6s": 1, "the rest": 26}}, "structure": {"cell": {"a": 8.308, "b": 9.403, "c": 5.976, "beta": 122.69}, "sites": [["Cs", "4e", 0, 0.1417, 0.25], ["Bi", "4e", 0, 0.5869, 0.25], ["O", "8f", 0.1752, 0.4469, 0.208]], "relaxed_in": "r²SCAN", "starting_structure": "a calculated one from the Materials Project"}, "ground_state": {"method": "r²SCAN", "program": "our DFT code", "energy_above_hull_meV_per_atom": 0, "magnetic_order": "none"}, "notes_on_the_results": {"notes": ["The highest energy at which Cs 5p holds most of the states is −6.95 eV, and the next band begins 2.70 eV above that.", "The remaining notes are on the crystal's structure and ground state.", "Without spin–orbit coupling, a wide gap in r²SCAN of an oxide of Bi is typically within about 10% of the measured edge of absorption."]}, "run_times": {"this_property": ["Our DFT code, r²SCAN single point with density of states (8 atoms, 5×5×5 k-mesh, 1,100-point k-mesh for the density of states): 16 s on 16 vCPUs (AMD EPYC)."]}}